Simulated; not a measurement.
{"molecule": "GeH3F", "what": "The cross section and rate for the ionisation of fluorogermane by electrons, with its polarisability, in the gas", "formula": "H3FGe", "about": "Each species is calculated as one molecule in vacuum, in its lowest form found. Molecules are chosen to fill series, and some have never been made.", "series": ["The ions of MH3F, in the gas", "The ions of GeFX3, in the gas", "The ions of GeH3X, in the gas", "The ions of GeHₙF, in the gas", "The ions of GeH₄₋ₙFₙ, in the gas"], "method": {"structure": "The lowest form found of the neutral, a singlet, from starts that the learned potential OrbMol-v2 proposed. It was relaxed in ωB97X-D3(BJ), in PySCF.", "cross_section": "The binary-encounter-Bethe (BEB) model of Kim and Rudd (Phys. Rev. A 50, 3954), a formula with no fitted constant, on the binding and kinetic energies of Hartree–Fock orbitals from PySCF 2.15.1. Those are in def2-TZVP. The level with the largest share (91%) of the orbital that ωB97X-D3(BJ)'s ion lacks is moved to ωB97M-V's vertical ionisation energy, as is any that lies above that, and the others keep Hartree–Fock's energies, which are often too deep. The rates depend strongly on those levels, so they're rougher than the peak. It's the total over all the ions that a collision gives, but leaves out excitation followed by autoionisation. Orbitals of like energies are listed together. Atoms beyond Ne have that basis uncontracted, and SBKJC core potentials, after Huo and Kim (Chem. Phys. Lett. 319, 576). Ionisation from those cores is left out.", "on_G₀W₀'s_levels": "The same sum, on ωB97X-D3(BJ)'s orbitals in that basis, with their binding energies from PySCF's G₀W₀ (density-fitted, by analytic continuation), and with no level moved. Each estimates a band of the photoelectron spectrum, without spin–orbit coupling, though beyond about 20 eV a real band often breaks up into satellites. Levels that DFT puts deeper than 40 eV only keep DFT's energies, and are marked so. A level's make-up is Löwdin's, in the free atoms' orbitals.", "dipole_and_polarisability": "ωB97M-V without its VV10 term, in PySCF, with all electrons in x2c-TZVPPall and diffuse functions. The polarisability is the electronic part alone, from the dipole in small static fields."}, "checks_against_measurements": ["On 13 measured peak cross sections of main-group molecules (etchants, CO2 and halides of Si, Ga, Ge and Sn), BEB on Hartree–Fock's levels is off by a mean of 1.54 Å² (20.6%), and it misses the limits that were set beforehand (20% in values, 50% in their differences, and 85% of those with the right sign). Its mean signed error is -9.8%, and its largest is 3.71 Å². Its differences between related molecules are 38% off, and 10 of the 11 that are clearly not zero have the right sign. On those 13, BEB on G₀W₀'s levels is off by 22.7%, and misses the limits too. On 7 more (alcohols, oxides of nitrogen and C2H2), which are too few to judge, the two are off by 12.5% and 20.6%, or 16.1% and 19.5% with a rough value for SiMe4.", "The rates, and the cross sections away from the peak, aren't checked.", "On 240 measured photoelectron bands up to 20 eV, of 50 small closed-shell molecules with no metal (matched in order), G₀W₀ is off by a mean of 0.24 eV (1.6%) and at most 1.0 eV, which passes the limit of 3% that was set beforehand. On 58 measured first bands of closed shells, many with heavy atoms, G₀W₀ is off by a mean of 0.15 eV (1.3%) and at most 0.5 eV, which passes the limit of 3% that was set beforehand. Radicals' aren't checked.", "On 16 measured polarisabilities (of hydrides, halides, three metallocenes and OsO4), ωB97M-V is off by a mean of 0.31 Å³ (3.6%), which passes the limit of 6% that was set beforehand, as do its trends. It had no case like this one, so this counts as unchecked."], "vertical_ionisation_energy_eV": {"ωB97M-V": 12.4, "PBE0-D3(BJ)": 12.2, "r²SCAN-D4": 12.01, "B2GP-PLYP-D3(BJ)": 12.44, "CCSD(T)": 12.6}, "Hartree–Fock_orbitals_[binding_eV,kinetic_eV,electrons]": [[13.2, 21.1, 4, "moved to the ionisation energy"], [16.5, 57.6, 2], [17.0, 75.4, 4], [21.0, 28.3, 2], [41.6, 103.2, 2], [714.3, 1013.4, 2]], "BEB_cross_section_Å²": {"15 eV": 0.508, "20 eV": 1.58, "30 eV": 3.35, "50 eV": 4.78, "70 eV": 5.12, "100 eV": 5.05, "200 eV": 4.09, "500 eV": 2.45, "1000 eV": 1.5}, "its_peak": {"eV": 78, "Å²": 5.14}, "BEB_rate_coefficient_for_Maxwellian_electrons_m³_per_s": {"kT = 2 eV": {"value": 6.2e-17, "with_the_methods'_highest_and_lowest_ionisation_energies": [5.5e-17, 7.9e-17]}, "kT = 3 eV": {"value": 6.8e-16, "with_the_methods'_highest_and_lowest_ionisation_energies": [6.3e-16, 8.1e-16]}, "kT = 5 eV": {"value": 5.5e-15, "with_the_methods'_highest_and_lowest_ionisation_energies": [5.2e-15, 6.1e-15]}, "kT = 10 eV": {"value": 3.2e-14, "with_the_methods'_highest_and_lowest_ionisation_energies": [3.1e-14, 3.5e-14]}}, "on_G₀W₀'s_levels": {"G₀W₀_levels_[binding_eV,kinetic_eV,electrons,make-up]": [[12.8, 34.9, 4, "49% H 1s, 27% F 2p"], [15.1, 63.3, 6, "71% F 2p"], [19.6, 22.3, 2, "46% Ge 4s, 32% H 1s"], [35.8, 103.3, 2, "89% F 2s"], [672.6, 1012.9, 2, "100% F 1s", "DFT's"]], "BEB_cross_section_Å²": {"15 eV": 0.314, "20 eV": 1.45, "30 eV": 3.28, "50 eV": 4.82, "70 eV": 5.25, "100 eV": 5.23, "200 eV": 4.3, "500 eV": 2.6, "1000 eV": 1.59}, "its_peak": {"eV": 82, "Å²": 5.29}, "BEB_rate_coefficient_for_Maxwellian_electrons_m³_per_s": {"kT = 2 eV": 4.6e-17, "kT = 3 eV": 5.7e-16, "kT = 5 eV": 5e-15, "kT = 10 eV": 3.1e-14}, "agreement": "Its first level, at 12.78 eV, is 3% above ωB97M-V's vertical ionisation energy without its spin–orbit shift. Its peak is 3% above that on Hartree–Fock's levels, and its rate at kT = 3 eV is 17% below theirs."}, "in_ωB97M-V": {"dipole_moment_D": 2.26, "mean_polarisability_Å³": 4.76}, "atoms_in_ωB97X-D3(BJ)_Å": "Ge 0.000 0.000 0.000; H -0.693 -1.350 -0.198; H -0.959 1.180 -0.173; H 0.781 0.070 1.314; F 1.181 0.136 -1.279", "run_times": ["ωB97X-D3(BJ) relaxations of a neutral species, with its vibrations, and its single points in four functionals and with spin–orbit coupling, and its ions at that structure, its Hartree–Fock orbitals and its dipole in small fields, in PySCF (5 atoms): 144 s on 4 vCPUs (AMD EPYC).", "ωB97X-D3(BJ) single points of a neutral and its cation, with the neutral's Hartree–Fock orbitals and G0W0 levels, in PySCF (5 atoms): 15 s on 4 vCPUs (Intel Xeon)."]}